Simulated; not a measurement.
{"formula": "Rb2NaCuCl6", "space_group": "Fm-3m", "property": "magnetic ground state among collinear orders", "method": {"name": "r²SCAN+rVV10", "program": "dft", "known_error": "On insulators without a U in our tests, it told rightly whether a magnet has a net moment or is an antiferromagnet in 124 of 135, missed measured ordered moments by 0.4 μB on average, and gave an order to 9 of 22 that really have none. Its competing phases and elements may have used any of our builds. Put on one zero, their energies agreed within 0.13 meV per atom in nine of ten, but about one magnetic run in fifty ended in another state."}, "notes": ["The moments are spins alone, and a site's is that within a sphere whose radius is about 0.4 of its atom's shortest bond.", "Without a U, the gap in r²SCAN+rVV10 of a compound with moments on an open d shell can be several times too narrow."], "caution": "Some of these results are doubtful; see the notes after them.", "values": {"magnetic_order": "antiferromagnetic", "kind_of_order_is_decided_in_this_method": true, "net_moment_μB_per_formula_unit": 0.0, "site_moments_μB": {"Cu": [0.83, -0.83], "Cl": [0.14, -0.14]}, "list_of_orders": [{"order": "the ground state's order (spins opposed in 2/3 of the Cu–Cu pairs at 7.09 Å)", "energy_meV_per_magnetic_atom": -25}, {"order": "spins opposed in half of the Cu–Cu pairs at 7.09 Å", "energy_meV_per_magnetic_atom": -21}, {"order": "parallel spins", "energy_meV_per_magnetic_atom": 0}, {"order": "no moments", "energy_meV_per_magnetic_atom": 398}]}, "structure": {"cell": {"a": 10.02}, "sites": [["Rb", "8c", 0.25, 0.25, 0.25], ["Na", "4a", 0, 0, 0], ["Cu", "4b", 0.5, 0.5, 0.5], ["Cl", "24e", 0.2666, 0, 0]], "relaxed_in": "r²SCAN+rVV10", "starting_structure": "a calculated one from the Alexandria database"}, "ground_state": {"method": "r²SCAN+rVV10", "program": "dft", "energy_above_hull_meV_per_atom": 24}, "notes_on_the_results": {"notes": ["By their coarse meshes of k-points, the list's energies can be several meV off.", "Spins are opposed in 2/3 of the Cu–Cu pairs at 7.09 Å and in none at 10.02 Å. The spins form alternating (100) layers, 5.0 Å apart. With its spins parallel, the net moment is 2.00 μB per formula unit, which counts the spin outside the spheres too.", "This is the lowest state found from four collinear starts. The list's distances and energies, per Cu, are from rougher runs with fewer k-points, on the structure relaxed from parallel spins. With the full k-points, and relaxed only where that promised a gain, this state lies 25 meV per Cu below parallel spins. Relaxing this order promised next to no gain, so its structure is the one to which the parallel start relaxed. In the list, the state at +398 is a metal."]}}